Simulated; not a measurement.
{"formula": "CuNiV4O12", "space_group": "C2", "property": "infrared spectrum", "method": {"name": "r²SCAN+U (U = 2.4 eV on Ni and 1 eV on V), from the harmonic vibrations at Γ and the Born charges, with those charges from Berry phases, and with the electronic permittivity in HSE06", "program": "dft", "known_error": "In our tests of r²SCAN on 200 measured infrared and Raman lines of 41 crystals, half of the frequencies were within 1.6% and nine in ten within 7%, soft ones worst, but no intensity was compared with a measurement; none of those tests was on a magnet."}, "notes": ["In our tests HSE06's electronic permittivity was 5% below the measured one in MnO, and 7 to 25% below PBEsol+U's in four oxides.", "By symmetry, the optical modes are 25A + 26B, seen in both Raman and infrared spectra.", "Only a few kinds of bond are examined in naming a mode's motion, so it may also stretch others.", "The lines are at their harmonic, transverse frequencies. Stability away from Γ wasn't calculated. Intensities are areas, averaged over directions and for a mole of the formula as it's written. A relative one has the largest as 100. Brackets give the direction of the field that is absorbed. Only the main shares of the kinetic energy are given.", "The remaining notes are on the crystal's structure and ground state.", "r²SCAN binds monovalent Cu in oxides too weakly against divalent Cu and the metal, by about 0.1 eV for each Cu atom in our test against measurement. So it makes Cu₂O unstable against CuO and Cu, though the real one is stable.", "r²SCAN+U can choose the wrong magnetic order, or give one to a crystal that really has none."], "caution": "The crystal's structure or ground state is in some doubt; see the notes after the results.", "values": {"infrared_active_lines": 51, "strongest_line_cm-1": 667, "its_intensity_km_per_mol": 8965, "total_intensity_km_per_mol": 20996, "highest_polar_longitudinal_frequency_cm-1": 1041, "lines": [{"frequency_cm-1": 80, "symmetry": "B (⊥ b)", "relative_intensity": 0, "raman_active": true, "kinetic_energy": "O 60%, V 31%"}, {"frequency_cm-1": 88, "symmetry": "B (⊥ b)", "relative_intensity": 0, "raman_active": true, "kinetic_energy": "O 65%"}, {"frequency_cm-1": 101, "symmetry": "A (∥ b)", "relative_intensity": 0, "raman_active": true, "kinetic_energy": "O 53%, V 46%"}, {"frequency_cm-1": 119, "symmetry": "A (∥ b)", "relative_intensity": 0, "raman_active": true, "kinetic_energy": "O 68%, V 28%"}, {"frequency_cm-1": 122, "symmetry": "B (⊥ b)", "relative_intensity": 1, "raman_active": true, "kinetic_energy": "Cu 69%, O 26%"}, {"frequency_cm-1": 130, "symmetry": "A (∥ b)", "relative_intensity": 0, "raman_active": true, "kinetic_energy": "O 55%, V 25%"}, {"frequency_cm-1": 136, "symmetry": "B (⊥ b)", "relative_intensity": 0, "raman_active": true, "kinetic_energy": "O 28%, Cu 27%, V 26%"}, {"frequency_cm-1": 145, "symmetry": "A (∥ b)", "relative_intensity": 0, "raman_active": true, "kinetic_energy": "O 50%, V 38%"}, {"frequency_cm-1": 150, "symmetry": "A (∥ b)", "relative_intensity": 0, "raman_active": true, "kinetic_energy": "O 40%, Cu 26%, V 18%"}, {"frequency_cm-1": 153, "symmetry": "B (⊥ b)", "relative_intensity": 1, "raman_active": true, "kinetic_energy": "Ni 70%, O 21%"}, {"frequency_cm-1": 167, "symmetry": "B (⊥ b)", "relative_intensity": 0, "raman_active": true, "kinetic_energy": "O 61%, Ni 21%"}, {"frequency_cm-1": 191, "symmetry": "B (⊥ b)", "relative_intensity": 0, "raman_active": true, "kinetic_energy": "O 79%, V 16%"}, {"frequency_cm-1": 192, "symmetry": "A (∥ b)", "relative_intensity": 0, "raman_active": true, "kinetic_energy": "O 76%"}, {"frequency_cm-1": 207, "symmetry": "B (⊥ b)", "relative_intensity": 0, "raman_active": true, "kinetic_energy": "O 55%, V 36%"}, {"frequency_cm-1": 219, "symmetry": "A (∥ b)", "relative_intensity": 0, "raman_active": true, "kinetic_energy": "O 79%, V 15%"}, {"frequency_cm-1": 219, "symmetry": "B (⊥ b)", "relative_intensity": 0, "raman_active": true, "kinetic_energy": "O 58%, V 39%"}, {"frequency_cm-1": 228, "symmetry": "A (∥ b)", "relative_intensity": 0, "raman_active": true, "kinetic_energy": "O 72%, V 28%"}, {"frequency_cm-1": 239, "symmetry": "B (⊥ b)", "relative_intensity": 0, "raman_active": true, "kinetic_energy": "O 91%"}, {"frequency_cm-1": 252, "symmetry": "B (⊥ b)", "relative_intensity": 2, "raman_active": true, "kinetic_energy": "O 80%"}, {"frequency_cm-1": 260, "symmetry": "A (∥ b)", "relative_intensity": 0, "raman_active": true, "kinetic_energy": "O 79%, V 17%"}, {"frequency_cm-1": 283, "symmetry": "B (⊥ b)", "relative_intensity": 1, "raman_active": true, "kinetic_energy": "O 81%"}, {"frequency_cm-1": 285, "symmetry": "A (∥ b)", "relative_intensity": 0, "raman_active": true, "kinetic_energy": "O 90%"}, {"frequency_cm-1": 295, "symmetry": "B (⊥ b)", "relative_intensity": 0, "raman_active": true, "kinetic_energy": "O 87%"}, {"frequency_cm-1": 307, "symmetry": "A (∥ b)", "relative_intensity": 0, "raman_active": true, "kinetic_energy": "O 51%, Cu 25%, V 24%"}, {"frequency_cm-1": 319, "symmetry": "B (⊥ b)", "relative_intensity": 0, "raman_active": true, "kinetic_energy": "O 61%, V 19%"}, {"frequency_cm-1": 321, "symmetry": "A (∥ b)", "relative_intensity": 0, "raman_active": true, "kinetic_energy": "O 45%, Ni 29%, V 25%"}, {"frequency_cm-1": 333, "symmetry": "A (∥ b)", "relative_intensity": 0, "raman_active": true, "kinetic_energy": "O 86%"}, {"frequency_cm-1": 344, "symmetry": "B (⊥ b)", "relative_intensity": 6, "raman_active": true, "kinetic_energy": "O 54%, Ni 19%, V 16%"}, {"frequency_cm-1": 346, "symmetry": "A (∥ b)", "relative_intensity": 0, "raman_active": true, "kinetic_energy": "O 90%"}, {"frequency_cm-1": 359, "symmetry": "B (⊥ b)", "relative_intensity": 0, "raman_active": true, "kinetic_energy": "O 71%, Ni 16%"}, {"frequency_cm-1": 364, "symmetry": "A (∥ b)", "relative_intensity": 0, "raman_active": true, "kinetic_energy": "O 75%, V 17%"}, {"frequency_cm-1": 371, "symmetry": "B (⊥ b)", "relative_intensity": 0, "raman_active": true, "kinetic_energy": "O 96%"}, {"frequency_cm-1": 400, "symmetry": "B (⊥ b)", "relative_intensity": 0, "raman_active": true, "kinetic_energy": "O 95%"}, {"frequency_cm-1": 405, "symmetry": "A (∥ b)", "relative_intensity": 0, "raman_active": true, "kinetic_energy": "O 94%"}, {"frequency_cm-1": 430, "symmetry": "A (∥ b)", "relative_intensity": 5, "raman_active": true, "kinetic_energy": "O 86%"}, {"frequency_cm-1": 493, "symmetry": "B (⊥ b)", "relative_intensity": 1, "raman_active": true, "kinetic_energy": "O 61%, V 39%"}, {"frequency_cm-1": 538, "symmetry": "A (∥ b)", "relative_intensity": 0, "raman_active": true, "kinetic_energy": "O 66%, V 34%"}, {"frequency_cm-1": 593, "symmetry": "B (⊥ b)", "relative_intensity": 5, "raman_active": true, "kinetic_energy": "V 68%, O 32%", "motion": "stretches V–O"}, {"frequency_cm-1": 594, "symmetry": "A (∥ b)", "relative_intensity": 0, "raman_active": true, "kinetic_energy": "V 63%, O 37%", "motion": "stretches V–O"}, {"frequency_cm-1": 667, "symmetry": "B (⊥ b)", "relative_intensity": 100, "raman_active": true, "kinetic_energy": "O 78%, V 22%", "motion": "stretches V–O"}, {"frequency_cm-1": 675, "symmetry": "A (∥ b)", "relative_intensity": 0, "raman_active": true, "kinetic_energy": "O 79%, V 21%", "motion": "stretches V–O"}, {"frequency_cm-1": 765, "symmetry": "B (⊥ b)", "relative_intensity": 18, "raman_active": true, "kinetic_energy": "O 69%, V 31%", "motion": "stretches V–O"}, {"frequency_cm-1": 789, "symmetry": "A (∥ b)", "relative_intensity": 1, "raman_active": true, "kinetic_energy": "O 70%, V 30%", "motion": "stretches V–O"}, {"frequency_cm-1": 849, "symmetry": "B (⊥ b)", "relative_intensity": 23, "raman_active": true, "kinetic_energy": "O 69%, V 31%", "motion": "stretches V–O"}, {"frequency_cm-1": 862, "symmetry": "A (∥ b)", "relative_intensity": 24, "raman_active": true, "kinetic_energy": "O 73%, V 27%", "motion": "stretches V–O"}, {"frequency_cm-1": 908, "symmetry": "B (⊥ b)", "relative_intensity": 3, "raman_active": true, "kinetic_energy": "O 71%, V 29%", "motion": "stretches V–O"}, {"frequency_cm-1": 915, "symmetry": "A (∥ b)", "relative_intensity": 20, "raman_active": true, "kinetic_energy": "O 78%, V 22%", "motion": "stretches V–O"}, {"frequency_cm-1": 933, "symmetry": "B (⊥ b)", "relative_intensity": 3, "raman_active": true, "kinetic_energy": "O 94%", "motion": "stretches V–O"}, {"frequency_cm-1": 935, "symmetry": "A (∥ b)", "relative_intensity": 8, "raman_active": true, "kinetic_energy": "O 87%", "motion": "stretches V–O"}, {"frequency_cm-1": 971, "symmetry": "B (⊥ b)", "relative_intensity": 3, "raman_active": true, "kinetic_energy": "O 81%, V 19%", "motion": "stretches V–O"}, {"frequency_cm-1": 972, "symmetry": "A (∥ b)", "relative_intensity": 2, "raman_active": true, "kinetic_energy": "O 85%", "motion": "stretches V–O"}]}, "structure": {"cell": {"a": 9.76, "b": 8.753, "c": 5.822, "beta": 109.39}, "sites": [["Cu", "2a", 0, -0.0021, 0], ["Ni", "2b", 0, 0.8363, 0.5], ["V", "4c", 0.1996, 0.5063, 0.4835], ["V", "4c", 0.205, 0.3229, 0.9915], ["O", "4c", 0.1103, 0.8376, 0.8924], ["O", "4c", 0.1203, 0.003, 0.4215], ["O", "4c", 0.1353, 0.4249, 0.1873], ["O", "4c", 0.1418, 0.4008, 0.6975], ["O", "4c", 0.1438, 0.6842, 0.4718], ["O", "4c", 0.1474, 0.1444, 0.9829]], "relaxed_in": "r²SCAN+U (U = 2.4 eV on Ni and 1 eV on V)", "starting_structure": "a calculated one from the Materials Project"}, "ground_state": {"method": "r²SCAN+U", "program": "dft", "energy_above_hull_meV_per_atom": 10, "magnetic_order": "ferromagnetic", "kind_of_order_is_decided_in_this_method": false}, "notes_on_the_results": {"notes": ["The Born charges, as means over directions and each element's atoms, are 2.59 for Cu, 2.53 for Ni, 4.60 for V and −1.96 for O. A line's dipole needn't follow from the mean Born charges, since their principal values run from 1.92 to 3.17 for Cu, from 3.24 to 5.81 for V and from −5.74 to −0.51 for O.", "The remaining notes are on the crystal's structure and ground state.", "The magnetic order is undecided, since the lowest states are too close to rank with confidence.", "The crystal has moments on Cu, which has no U, and in our tests on such compounds the gap in r²SCAN+U was typically a third of HSE06's."]}, "run_times": {"this_property": ["r²SCAN+U finite-difference Γ-point phonons with their ground state (18 atoms, 96 k-points, spin-polarised): 12 min on 16 vCPUs (AMD EPYC 9R45).", "r²SCAN+U single point with Berry-phase polarisation, 26 runs (18 atoms, 252 k-points, spin-polarised): 38 s to 2.7 min each on 16 vCPUs, summing to 41 min.", "r²SCAN+U single point with Berry-phase polarisation, 22 runs (18 atoms, 252 k-points, spin-polarised): 3.1 to 15 min each on 4 vCPUs, summing to 3.0 h.", "r²SCAN+U single point with Berry-phase polarisation, 7 runs (18 atoms, 252 k-points, spin-polarised): 6 to 7 s each on one H100 GPU, summing to 48 s.", "HSE06 single point (18 atoms, 36 k-points, spin-polarised): 69 s on 16 vCPUs (AMD EPYC).", "HSE06 DFPT permittivity and Born charges with their ground state (18 atoms, 36 k-points, further k-points of its own for the field's response, spin-polarised): 5.8 min on 32 vCPUs (AMD EPYC).", "Together these used 29 vCPU-hours and 48 s of an H100."]}}